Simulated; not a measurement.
{"material": "amorphous W₇₂Y₁₅N₁₃", "nominal_atomic_percent": {"N": 13.0, "W": 72.0, "Y": 15.0}, "how_its_cells_were_made": "The learned potential PET-MAD-S 1.6 cooled 6 melts of about 100 atoms (starting temperature 4500 K) at 99 K/ps, with its pressure corrected to DFT's, to 45% of their starting temperature, and then to 300 K in a few ps. VASP, in r²SCAN at one k-point, without spin, then relaxed each glass's atoms and volume at 0 K. Springs keep nitrogen atoms from pairing while a cell is hot, so a real melt might lose that nitrogen as gas. So fast a quench leaves more disorder than a real glass has, and the composition may really crystallise or unmix.", "caution": "Some of these results are doubtful; see the notes after them.", "cell": "Number 4 of 6. One cell's values scatter about the glass's.", "atoms_in_the_cell": {"N": 13, "W": 72, "Y": 15}, "structure": {"method": "A learned potential's quench, relaxed in r²SCAN by VASP.", "cubic_cell_side_angstrom": 11.997, "positions_angstrom": {"N": [[10.75, 7.12, 6.23], [1.07, 4.04, 8.35], [9.92, 6.09, 3.63], [9.16, 5.84, 10.56], [5.0, 11.93, 11.26], [10.93, 2.82, 6.73], [11.64, 8.31, 10.63], [6.23, 9.17, 0.09], [7.41, 6.48, 0.9], [8.65, 2.81, 5.28], [5.32, 1.48, 1.34], [10.04, 0.29, 7.06], [8.21, 2.13, 0.13]], "W": [[3.43, 9.59, 6.25], [0.32, 8.4, 6.58], [11.81, 9.06, 2.2], [9.32, 8.01, 3.23], [0.42, 0.14, 3.76], [4.94, 3.57, 10.38], [6.38, 9.09, 6.08], [1.37, 9.55, 4.38], [10.27, 1.29, 5.25], [7.75, 9.4, 8.45], [2.84, 4.88, 7.65], [5.1, 5.62, 8.69], [6.88, 3.07, 8.97], [0.5, 6.24, 1.11], [2.33, 2.7, 3.24], [4.38, 2.95, 7.57], [3.09, 10.29, 8.71], [3.65, 0.89, 2.2], [10.49, 10.25, 4.3], [4.68, 6.49, 3.36], [1.48, 5.17, 3.35], [6.25, 1.27, 6.98], [4.83, 6.72, 6.12], [8.92, 2.09, 7.39], [1.27, 1.32, 1.12], [5.57, 10.87, 7.77], [10.61, 4.85, 2.23], [3.47, 4.44, 5.12], [7.39, 6.77, 7.39], [11.01, 10.28, 11.1], [4.45, 1.99, 5.01], [8.99, 0.12, 11.9], [8.81, 4.84, 8.89], [9.15, 10.09, 1.58], [3.43, 0.44, 7.18], [7.99, 5.78, 2.68], [0.85, 3.78, 0.8], [3.41, 8.14, 10.38], [10.01, 11.83, 9.04], [1.32, 8.43, 0.04], [2.87, 11.82, 4.59], [8.13, 9.85, 11.03], [9.26, 8.48, 5.92], [4.71, 8.99, 3.78], [11.12, 3.39, 8.63], [11.64, 2.61, 3.16], [9.34, 0.41, 2.84], [8.97, 3.08, 3.3], [10.76, 4.39, 11.21], [5.18, 8.3, 8.39], [7.58, 10.12, 3.96], [7.52, 1.1, 4.68], [2.5, 10.43, 2.16], [5.48, 10.14, 10.46], [2.47, 7.16, 5.19], [7.03, 7.24, 4.51], [10.14, 2.37, 0.89], [11.45, 11.52, 1.36], [7.45, 0.16, 9.3], [0.84, 9.07, 9.16], [8.35, 11.25, 6.43], [2.32, 7.67, 2.6], [2.68, 7.49, 7.84], [4.83, 0.87, 9.49], [5.41, 11.41, 5.07], [9.12, 2.17, 10.18], [0.71, 11.75, 9.31], [6.91, 8.23, 1.77], [4.22, 8.68, 0.88], [11.57, 1.27, 11.02], [11.71, 7.09, 4.1], [6.3, 1.64, 11.61]], "Y": [[3.55, 5.69, 0.4], [7.82, 4.4, 11.98], [6.04, 11.24, 1.44], [9.63, 5.05, 5.65], [0.32, 5.48, 6.64], [9.89, 7.39, 0.12], [10.11, 7.56, 8.86], [2.07, 2.6, 9.88], [6.84, 7.12, 10.73], [0.98, 5.95, 10.04], [2.65, 11.25, 11.42], [5.64, 3.35, 2.54], [6.69, 4.12, 5.74], [1.2, 2.37, 6.23], [0.14, 11.23, 6.68]]}}, "density": {"method": "The volume that VASP's r²SCAN gave after the learned potential's quench.", "known_error": "Against 31 measured amorphous metals it was 3% high on average, and its root-mean-square error in a change was 9%.", "g_per_cm3": 14.2}, "resistivity": {"method": "Calculated by the Kubo–Greenwood formula, in r²SCAN without spin, by our plane-wave PAW DFT code, at 500 eV on a shifted 3×3×3 mesh. The formula's delta function is broadened to a half-width of 0.1 eV at 1/e of its height. The conductivity is averaged over the axes. The structure is VASP's relaxed one, with no thermal motion, so the temperature enters only by the Fermi function. Spin–orbit coupling, localisation beyond the cell, and a real sample's impurities, voids and surfaces are left out.", "known_error": "It narrowly missed our bar on 93 measured amorphous metals with under 40% of Mn, Fe and Co. It was about 10% low on average, and the root-mean-square error of the logarithm was 26% (32% among films), against 53% for one constant. By a split made afterwards, the 71 that are based on transition metals give 21% against 28%, with 83% of clearly different pairs in the right order, where our bar is 85%. All ten that measure over 300 µΩ cm came out at 0.4 to 0.7 of that. Only one of the 93 held nitrogen, and none was a boride or phosphide of an early transition metal.", "cautions": ["Some of these results are doubtful; see the notes after them."], "at_300_k_microohm_cm": 206.0, "at_other_broadenings_microohm_cm": {"0.05 eV": 220.0, "0.2 eV": 188.0, "0.4 eV": 172.0}, "notes_on_the_results": {"cautions": ["In this cell, the program found no broadening at which the conductivity is level at 300 K.", "The ten checked alloys that were calculated at over 200 µΩ cm came out at 0.5 to 1.4 of their measured values, and mostly too low."]}}, "density_of_states": {"method": "Our sums over the same levels, in r²SCAN without spin, by our plane-wave PAW DFT code, each broadened by exp(−x²/s²) with s = 0.15 eV, and counting both spins.", "known_error": "It wasn't checked against measurements. A measured Sommerfeld coefficient is larger than the bare one, by the electrons' coupling to vibrations and spins.", "at_the_fermi_level_per_ev_and_atom": 0.6}, "notes_on_the_results": {"caution": ["Some or all of this alloy's cells have partly unmixed, into domains about as wide as a cell. So the values can depend on the cell's size, and needn't be a uniform glass's."]}, "run_times": ["r²SCAN ground state and Kubo–Greenwood sums in our DFT code (100 atoms): 278 s on 16 vCPUs (AMD EPYC)."]}